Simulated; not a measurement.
{"formula": "C4H2N2NiO5S", "space_group": "P2_1", "property": "refractive index and optical absorption", "method": {"name": "r²SCAN+rVV10 by independent particles, moved to HSE06's gap, without excitons, local fields, phonons or spin–orbit coupling", "program": "dft", "known_error": "We have no test on magnets, and in our tests on 54 other crystals with direct gaps over 1.2 eV, it missed the refractive index measured below the gap by 3% on average."}, "notes": ["In a magnet one shift for all transitions is crude, and those within an ion's own shell, which colour many such crystals, are missing.", "The onsets share the error of HSE06's gap. In our tests on 44 magnetic insulators of 3d metals, HSE06 missed the measured gap, mostly an edge of absorption, by 0.7 eV on average, and was usually too wide.", "Coordinates of k are in the reciprocal axes of the conventional cell.", "The remaining notes are on the crystal's structure and ground state.", "Without a U, the gap in r²SCAN+rVV10 of a compound with moments on an open d shell can be several times too narrow.", "r²SCAN+rVV10 can choose the wrong magnetic order, or give one to a crystal that really has none."], "structure": {"cell": {"a": 7.037, "b": 7.018, "c": 12.971, "beta": 91.44}, "sites": [["Ni", "2a", 0.2054, 0, 0.3191], ["Ni", "2a", 0.2795, 0.996, 0.8201], ["C", "2a", 0.0917, 0.6901, 0.192], ["C", "2a", 0.1904, 0.824, 0.121], ["C", "2a", 0.2026, 0.6588, 0.9352], ["C", "2a", 0.228, 0.8133, 0.0146], ["C", "2a", 0.4029, 0.9243, 0.5103], ["C", "2a", 0.4195, 0.9302, 0.6191], ["C", "2a", 0.4235, 0.3703, 0.3064], ["C", "2a", 0.451, 0.407, 0.5717], ["O", "2a", -0.0052, 0.5601, 0.152], ["O", "2a", 0.0646, 0.5866, 0.6718], ["O", "2a", 0.1064, 0.7304, 0.2868], ["O", "2a", 0.1745, 0.4916, 0.9601], ["O", "2a", 0.2212, 0.717, 0.8425], ["O", "2a", 0.2806, 0.3913, 0.5481], ["O", "2a", 0.289, 0.2762, 0.3404], ["O", "2a", 0.3585, 0.2721, 0.8295], ["O", "2a", 0.4491, 0.4145, 0.2134], ["O", "2a", 0.4811, 0.9189, 0.3361], ["N", "2a", 0.2259, 0.9624, 0.4771], ["N", "2a", 0.2351, 0.993, 0.1613], ["N", "2a", 0.257, 0.9816, 0.6621], ["N", "2a", 0.3002, 0.9752, 0.9798], ["H", "2a", 0.1276, 0.6221, 0.7379], ["H", "2a", 0.1477, 0.4957, 0.6359], ["H", "2a", 0.2751, 0.3586, 0.8681], ["H", "2a", 0.4024, 0.3366, 0.767], ["S", "2a", 0.0916, 0.0106, 0.5734], ["S", "2a", 0.3179, 0.1317, 0.0719]], "relaxed_in": "r²SCAN+rVV10", "starting_structure": "a measured one from the Crystallography Open Database"}, "values": {"refractive_index_at_long_wavelengths": 1.86, "electronic_permittivity": 3.47, "refractive_index_at_589_nm": 1.91, "refractive_index_at_589_nm_by_polarisation": {"along b": 1.85, "nearly perpendicular to the bc plane": 1.87, "at 10° from c": 2.02}, "birefringence_at_long_wavelengths": 0.159, "birefringence_at_589_nm": 0.172, "abbe_number": 22, "onset_of_direct_absorption_at_1_per_μm_eV": 3.89, "onset_above_band_gap_eV": 0.02, "onset_of_direct_absorption_at_10_per_μm_eV": 4.18, "direct_absorption_at_589_nm_per_μm": 0, "efficiency_of_an_ideal_solar_cell_0.5_μm_thick_by_direct_absorption_percent": 0.1}, "ground_state": {"method": "r²SCAN+rVV10", "program": "dft", "energy_above_hull_meV_per_atom": 178, "magnetic_order": "antiferromagnetic"}, "notes_on_the_results": {"notes": ["Every transition is moved up by 1.51 eV, which makes the least direct gap 3.86 eV, as in HSE06. That is also its band gap.", "The transition across r²SCAN+rVV10's least direct gap, at the zone-boundary point k = (0, 0, 0.5), is weak: its Kane energy 2|p|²/m is 0.01 eV, as a mean over polarisations. Several states lie at each end, and the Kane energy is summed over those at one end. The first transition at that point whose mean Kane energy is 1 eV or more lies 1.87 eV higher.", "The polarisations' onsets lie close together: their spread, from where one reaches 1 per μm to where all do, is 0.08 eV.", "Up to 11 eV, the mean ε₂, smoothed by 0.1 eV, has 5 peaks, of which the lowest in energy and the most prominent are 1.2 at 4.3 eV, 3.8 at 5.6 eV, 3.1 at 6.4 eV and 2.1 at 8.0 eV."]}, "run_times": {"this_property": ["HSE06 single point with band energies (60 atoms, 12 k-points, bands at 8 k-points, spin-polarised): 2.5 min on 32 vCPUs (AMD EPYC).", "r²SCAN+rVV10 single point with independent-particle optics (60 atoms, 64 k-points, 335 bands, k·p interpolation between the k-points, spin-polarised): 5.3 min on 16 vCPUs (AMD EPYC).", "r²SCAN+rVV10 single point with independent-particle optics (60 atoms, 64 k-points, 1 k-point for the optics, 99 empty bands, spin-polarised): 5.4 min on 16 vCPUs (AMD EPYC).", "Together these used 4.2 vCPU-hours."]}}